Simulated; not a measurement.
{"formula": "LaBiV2O8", "space_group": "I-4m2", "property": "lattice thermal conductivity", "of": {"temperature_K": 300}, "method": {"name": "the phonons' Boltzmann equation with three-phonon, four-phonon and isotope scattering, and wave-like tunnelling between branches, on forces from r²SCAN", "program": "The DFT code, phono3py 4.13 and FourPhonon 1.3, with our own scripts for the force constants", "known_error": "In our tests near 300 K, some in PBEsol, crystals that were too anharmonic for this method or had imaginary modes came out at 0.3 to 4 times the measured value."}, "notes": ["The crystal is taken as perfectly ordered, and any mixing of its elements on one kind of site, as in a solid solution, would usually lower the conductivity, and greatly if their masses differ widely.", "An element's sites are numbered in the order in which the structure lists them.", "Wavevectors q are in the reciprocal axes of the conventional cell.", "The vibrations are calculated without spin–orbit coupling, which can shift them with such heavy atoms.", "The remaining notes are on the crystal's structure and ground state.", "With spin–orbit coupling a gap in r²SCAN is usually too narrow, so it needn't be nearer the real one than the gap without."], "caution": "Some of these results are doubtful; see the notes after them.", "values": {"conductivity_W_per_m_K": null}, "structure": {"cell": {"a": 7.389, "c": 6.494}, "sites": [["La", "2a", 0, 0, 0], ["Bi", "2c", 0, 0.5, 0.25], ["V", "2b", 0, 0, 0.5], ["V", "2d", 0, 0.5, 0.75], ["O", "8i", 0.1804, 0, 0.6656], ["O", "8i", 0.323, 0, 0.0799]], "relaxed_in": "r²SCAN", "starting_structure": "a calculated one from the Materials Project"}, "ground_state": {"method": "r²SCAN", "program": "dft", "energy_above_hull_meV_per_atom": 7, "magnetic_order": "none"}, "notes_on_the_results": {"notes": ["The conductivity isn't settled, since the calculation gives its phonons a mean width of 9.0% of their frequencies, which is too wide for the method, whose limit is 8%. That width may be the method's error, since the crystal has stiff bonds, with phonons up to 935 cm⁻¹, and where such bonds swing, as in a molecular ion, this method can overstate four-phonon scattering. Without four-phonon scattering, whose calculated rates are unsure once they are so high, the mean width would be 5.7%. The fitted force constants give no imaginary phonon.", "The solution itself came to 1.28 W/(m K), as a mean over directions. That and the figures below may be far off, and count as no values. In our tests, crystals that were too anharmonic mostly came out at 0.4 to 0.9 times their measured conductivities, but CuI at 4 times. The force constants were fitted to the forces in 118 randomly displaced supercells, with Born charges found by perturbation theory with r²SCAN.", "By direction, the solution came to 0.98 W/(m K) in the plane of a and b, and 1.87 along c.", "The heat capacity is 2.15 MJ/(m³ K). In displacements as large as classical thermal motion's, the cubic forces are 14% of the harmonic ones. The strongest bonds set that figure, which says little of a loosely held atom. Over all the modes, most of which carry little heat, the phonons' widths are on average 9.0% of their frequencies, and would be 5.7% without four-phonon scattering. Four-phonon collisions make 26% of the scattering of those that carry the heat.", "Half of the heat is carried by phonons below 81 cm⁻¹, and nine tenths below 393, in a spectrum that reaches 935 and whose widest gap runs from 489 to 749. Half is carried by free paths of over 1.5 nm, in modes that hold 4.0% of the heat capacity. Half is carried by phonons that are faster than 2.2 km/s, and half by those that live longer than 0.77 ps. These medians follow whichever modes still carry the heat, so more scattering can raise them.", "By frequency, in steps of 50 cm⁻¹ from zero, the shares of the heat are 35, 22, 13, 5, 3, 5, 5, 3, 3 and 3%, with 3% above 500. By branch, counted from the lowest at each wavevector, the first 6 carry 20, 16, 11, 4, 8 and 3%, and the other 30 together 39%.", "These are the 8 modes with the largest shares of the heat on this mesh of 686 wavevectors, each with its number of equivalent wavevectors, its frequency, speed and lifetime, and their joint share: branch 1 at q = (1/7, 0, 1/7), ×8, 19 cm⁻¹, 2.2 km/s, 23 ps, 6.2%; branch 2 at q = (1/7, 0, 0), ×4, 17 cm⁻¹, 2.5 km/s, 29 ps, 5.3%; branch 3 at q = (1/7, 0, 1/7), ×8, 58 cm⁻¹, 5.6 km/s, 1.9 ps, 3.3%; branch 1 at q = (1/7, 0, 0), ×4, 7 cm⁻¹, 1.1 km/s, 85 ps, 3.0%; branch 3 at q = (0, 0, 1/7), ×2, 52 cm⁻¹, 6.6 km/s, 3.2 ps, 2.4%; branch 1 at q = (0, 0, 1/7), ×2, 18 cm⁻¹, 2.4 km/s, 23 ps, 2.2%; branch 2 at q = (0, 0, 1/7), ×2, 18 cm⁻¹, 2.4 km/s, 23 ps, 2.2%; branch 1 at q = (2/7, 0, 1/7), ×8, 23 cm⁻¹, 2.0 km/s, 10 ps, 1.6%. The modes nearest Γ also stand for the longer waves that the mesh misses, so their shares, and those of the lowest frequencies, depend on the mesh. The four-phonon rates are sampled at random, so the lifetime and share of a mode that is scattered mostly that way can be far off.", "It would be 30% higher without four-phonon scattering, the same with one isotope of each element, and the same by relaxation times, which treat every collision as resisting the flow. Tunnelling between modes gives 35% of it, or 0.45 W/(m K), which is left out of the shares of the heat above. Our own correction for the longest sound waves, which phono3py's mesh samples poorly, gives 8% of the conductivity. In grains of 100 nm, whose walls scatter every phonon, it is 1.18 W/(m K), or 92% as much. That includes 0.45 W/(m K) of tunnelling, which was calculated again with the walls' scattering added to the modes' widths. Of the heat in those grains, tunnelling aside, half is carried below 96 cm⁻¹ and nine tenths below 408, and the lowest three branches carry 40%. With tunnelling, the conductivity within such a grain is 0.91 W/(m K) along a, 0.91 along b and 1.71 along c. Tunnelling isn't calculated again for the mean values without four-phonon scattering and with one isotope of each element, but is held at 0.45 W/(m K).", "By the fitted force constants, the lowest optical mode at Γ is 63 cm⁻¹, moving the atoms mostly perpendicular to c, with 58% of its kinetic energy on Bi, 22% on O (12% on O1) and 11% on V; and the lowest mode of the waves that double the cell, at q = (1/2, 1/2, 0), is 29 cm⁻¹, moving the atoms mostly perpendicular to c, with 88% of its kinetic energy on Bi. Under 40 cm⁻¹ the fit can be off by tens of cm⁻¹, and can hide a weak instability. A mode can be low because its atoms are heavy, so these shares needn't show which atom is held most loosely.", "At 300 K its phonons are strongly damped. Heat then also shifts their frequencies, which is left out, and can change the value by a third or more. The widths and the four-phonon share may be too high, and the conductivity too low, since the crystal has stiff bonds, with phonons up to 935 cm⁻¹, and where such bonds swing, as in a molecular ion, this method can overstate four-phonon scattering.", "A separate calculation of its harmonic spectrum, by frozen waves, found no imaginary mode at its own wavevectors.", "The remaining notes are on the crystal's structure and ground state.", "Without spin–orbit coupling, a wide gap in r²SCAN of an oxide of Bi is typically within about 10% of the measured edge of absorption."]}, "run_times": {"this_property": ["Drawing of randomly displaced supercells: 2 s on 4 vCPUs (Intel Xeon).", "r²SCAN single point, 90 runs: from 11 s (36 atoms, 4 k-points) to 28 s (60 atoms, 4 k-points) on 4 vCPUs (AMD EPYC), summing to 29 min.", "r²SCAN single point, 32 runs: from 8 s (48 atoms, 2×2×2 k-mesh) to 17 s (60 atoms, 2×2×2 k-mesh) on 16 vCPUs (AMD EPYC), summing to 6.2 min.", "r²SCAN DFPT permittivity and Born charges with their ground state (12 atoms, 45 k-points, further k-points of its own for the field's response): 28 s on 4 vCPUs (AMD EPYC).", "phono3py and FourPhonon, phonon Boltzmann transport with three-phonon scattering and randomly sampled four-phonon processes, after a fit of force constants to given forces (12 atoms, 686 three-phonon q-points): 4.3 min on 16 vCPUs (AMD EPYC).", "Together these used 4.8 vCPU-hours."]}}